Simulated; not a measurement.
{"formula": "SnS2O6F2", "space_group": "P2_1/c", "property": "phonon spectrum", "method": {"name": "harmonic phonons by finite displacements in r²SCAN+rVV10", "program": "The DFT code for the forces and phonopy 4.13 for the interpolation, with our own scripts for the force constants and sums", "known_error": "In our tests of r²SCAN on insulators without moments, the highest optical frequency at Γ, without any longitudinal shift, was typically 1.3% from the measured one (91 crystals) and the entropy at 298 K 1.2% (62), with nine in ten within about 6 and 4%, but one soft polar mode was 30% too low."}, "notes": ["The force constants are from frozen waves at 8 distinct wavevectors, on a superlattice that is at least 10 Å across.", "The LO–TO splitting is from Born charges and ε∞ found by perturbation theory with r²SCAN.", "The optical frequencies at Γ are without the shift of the longitudinal modes.", "The sums over the modes are given whether or not the crystal survives to each temperature, and leave out anharmonicity and thermal expansion.", "An instability between the calculated wavevectors could be missed, as could a weak one to a uniform strain.", "The Debye temperature is that of a Debye spectrum with the same mean frequency, and can lie far from the usual one, which rests on the sound waves.", "Wavevectors q are in the reciprocal axes of the conventional cell.", "The values leave out spin–orbit coupling.", "The remaining notes are on the crystal's structure and ground state.", "The gap in r²SCAN+rVV10 is typically 20 to 30% too narrow, by our tests."], "caution": "Some of these results are doubtful; see the notes after them.", "values": {"has_imaginary_modes": null, "highest_frequency_cm-1": 1357, "optical_frequencies_at_gamma_cm-1": [26, 34, 38, 40, 42, 43, 45, 50, 55, 62, 65, 71, 77, 77, 77, 79, 85, 86, 87, 89, 90, 91, 91, 94, 95, 95, 97, 105, 109, 110, 112, 113, 117, 119, 120, 120, 125, 127, 128, 136, 139, 146, 146, 156, 157, 158, 162, 163, 167, 169, 172, 191, 195, 207, 209, 224, 234, 395, 396, 398, 400, 404, 404, 404, 405, 405, 407, 408, 408, 409, 413, 415, 415, 537, 538, 539, 544, 544, 545, 545, 545, 561, 561, 561, 563, 566, 568, 569, 570, 581, 583, 585, 586, 601, 602, 603, 603, 746, 747, 764, 767, 789, 793, 803, 810, 1058, 1065, 1070, 1071, 1071, 1075, 1081, 1081, 1161, 1162, 1178, 1198, 1211, 1212, 1258, 1259, 1293, 1301, 1306, 1308, 1310, 1313, 1330, 1332], "highest_longitudinal_frequency_at_gamma_cm-1": 1357, "frequencies_at_zone_boundary_cm-1": {"q = (0, 0, 1/2)": [19, 19, 27, 27, 42, 42, 44, 44, 48, 48, 54, 54, 56, 56, 67, 67, 75, 75, 83, 83, 87, 87, 91, 91, 94, 94, 99, 99, 101, 101, 105, 105, 112, 112, 118, 118, 119, 119, 125, 125, 136, 136, 141, 141, 148, 148, 153, 153, 162, 162, 170, 170, 177, 177, 194, 194, 208, 208, 235, 235, 395, 395, 400, 400, 404, 404, 405, 405, 406, 406, 408, 408, 412, 412, 415, 415, 538, 538, 543, 543, 545, 545, 545, 545, 561, 561, 562, 562, 568, 568, 570, 570, 582, 582, 586, 586, 601, 601, 603, 603, 747, 747, 765, 765, 797, 797, 809, 809, 1065, 1065, 1070, 1070, 1074, 1074, 1081, 1081, 1161, 1161, 1184, 1184, 1234, 1234, 1275, 1275, 1299, 1299, 1309, 1309, 1315, 1315, 1331, 1331], "q = (0, 1/2, 0)": [25, 25, 28, 28, 37, 37, 40, 40, 48, 48, 55, 55, 62, 62, 68, 68, 78, 78, 81, 81, 90, 90, 91, 91, 94, 94, 98, 98, 100, 100, 106, 106, 112, 112, 115, 115, 120, 120, 125, 125, 130, 130, 134, 134, 152, 152, 156, 156, 163, 163, 170, 170, 174, 174, 193, 193, 222, 222, 228, 228, 396, 396, 397, 397, 403, 403, 405, 405, 407, 407, 408, 408, 412, 412, 416, 416, 538, 538, 540, 540, 545, 545, 546, 546, 561, 561, 565, 565, 566, 566, 569, 569, 584, 584, 585, 585, 602, 602, 602, 602, 747, 747, 766, 766, 792, 792, 806, 806, 1061, 1061, 1071, 1071, 1073, 1073, 1080, 1080, 1172, 1172, 1198, 1198, 1211, 1211, 1264, 1264, 1303, 1303, 1305, 1305, 1324, 1324, 1338, 1338], "q = (0, 1/2, 1/2)": [28, 28, 31, 31, 40, 40, 43, 43, 47, 47, 60, 60, 61, 61, 67, 67, 79, 79, 81, 81, 85, 85, 91, 91, 95, 95, 98, 98, 100, 100, 105, 105, 110, 110, 115, 115, 119, 119, 127, 127, 127, 127, 138, 138, 158, 158, 158, 158, 164, 164, 170, 170, 177, 177, 189, 189, 225, 225, 225, 225, 396, 396, 398, 398, 403, 403, 405, 405, 407, 407, 408, 408, 413, 413, 415, 415, 539, 539, 539, 539, 545, 545, 545, 545, 561, 561, 564, 564, 567, 567, 569, 569, 584, 584, 585, 585, 602, 602, 602, 602, 746, 746, 766, 766, 795, 795, 805, 805, 1062, 1062, 1070, 1070, 1073, 1073, 1080, 1080, 1176, 1176, 1180, 1180, 1234, 1234, 1255, 1255, 1303, 1303, 1305, 1305, 1325, 1325, 1337, 1337], "q = (1/2, 0, 0)": [29, 34, 40, 42, 47, 51, 52, 58, 58, 59, 65, 68, 71, 73, 75, 76, 77, 78, 79, 81, 86, 87, 93, 95, 96, 101, 103, 103, 105, 105, 106, 108, 108, 110, 110, 113, 116, 129, 131, 131, 136, 145, 149, 149, 152, 156, 156, 160, 163, 165, 166, 168, 170, 176, 180, 200, 210, 210, 239, 244, 395, 395, 396, 397, 398, 398, 400, 402, 406, 410, 411, 412, 413, 415, 417, 417, 538, 538, 538, 538, 545, 545, 546, 547, 559, 560, 560, 563, 564, 565, 567, 567, 581, 584, 584, 587, 607, 608, 608, 608, 756, 767, 769, 784, 790, 797, 802, 811, 1060, 1060, 1062, 1062, 1070, 1077, 1080, 1086, 1160, 1160, 1178, 1200, 1210, 1211, 1239, 1249, 1281, 1292, 1298, 1301, 1332, 1334, 1344, 1346], "q = (1/2, 1/2, 0)": [34, 34, 40, 40, 43, 43, 50, 50, 55, 55, 65, 65, 72, 72, 77, 77, 79, 79, 81, 81, 90, 90, 94, 94, 98, 98, 101, 101, 104, 104, 107, 107, 115, 115, 120, 120, 122, 122, 129, 129, 140, 140, 146, 146, 148, 148, 157, 157, 163, 163, 168, 168, 173, 173, 186, 186, 224, 224, 230, 230, 395, 395, 397, 397, 400, 400, 400, 400, 406, 406, 412, 412, 414, 414, 415, 415, 537, 537, 538, 538, 545, 545, 546, 546, 560, 560, 561, 561, 565, 565, 567, 567, 582, 582, 586, 586, 608, 608, 608, 608, 762, 762, 772, 772, 795, 795, 808, 808, 1060, 1060, 1061, 1061, 1072, 1072, 1084, 1084, 1170, 1170, 1176, 1176, 1210, 1210, 1244, 1244, 1286, 1286, 1296, 1296, 1340, 1340, 1343, 1343], "q = (1/2, 1/2, 1/2)": [38, 38, 41, 41, 50, 50, 51, 51, 58, 58, 60, 60, 73, 73, 76, 76, 79, 79, 82, 82, 83, 83, 94, 94, 98, 98, 105, 105, 106, 106, 108, 108, 115, 115, 117, 117, 127, 127, 130, 130, 138, 138, 141, 141, 151, 151, 157, 157, 168, 168, 170, 170, 176, 176, 180, 180, 224, 224, 229, 229, 396, 396, 397, 397, 400, 400, 400, 400, 408, 408, 410, 410, 415, 415, 415, 415, 537, 537, 538, 538, 545, 545, 546, 546, 560, 560, 561, 561, 565, 565, 567, 567, 583, 583, 585, 585, 607, 607, 608, 608, 762, 762, 773, 773, 794, 794, 807, 807, 1060, 1060, 1061, 1061, 1074, 1074, 1081, 1081, 1171, 1171, 1172, 1172, 1226, 1226, 1230, 1230, 1290, 1290, 1294, 1294, 1341, 1341, 1341, 1341], "q = (1/2, 0, 1/2)": [40, 40, 43, 43, 47, 47, 55, 55, 60, 60, 69, 69, 70, 70, 76, 76, 76, 76, 81, 81, 85, 85, 95, 95, 98, 98, 100, 100, 105, 105, 105, 105, 112, 112, 117, 117, 126, 126, 129, 129, 138, 138, 152, 152, 157, 157, 160, 160, 163, 163, 167, 167, 174, 174, 186, 186, 209, 209, 242, 242, 395, 395, 397, 397, 398, 398, 402, 402, 408, 408, 411, 411, 414, 414, 416, 416, 538, 538, 538, 538, 545, 545, 546, 546, 559, 559, 561, 561, 565, 565, 567, 567, 582, 582, 586, 586, 607, 607, 608, 608, 759, 759, 780, 780, 793, 793, 807, 807, 1060, 1060, 1062, 1062, 1074, 1074, 1081, 1081, 1160, 1160, 1183, 1183, 1223, 1223, 1238, 1238, 1285, 1285, 1301, 1301, 1333, 1333, 1345, 1345]}, "dispersion_cm-1": {"(ζ, 0, 0)": {"ζ = 0": [0, 0, 0, 26, 34, 38, 40, 43, 43, 45, 50, 55, 62, 65, 71, 77, 77, 77, "…", 1308, 1310, 1313, 1330, 1350], "ζ = 1/4*": [16, 27, 30, 37, 38, 40, 47, 48, 54, 56, 59, 60, 61, 70, 73, "…", 1303, 1322, 1324, 1343, 1346], "ζ = 1/2": [29, 34, 40, 42, 47, 51, 52, 58, 58, 59, 65, 68, 71, 73, 75, "…", 1301, 1332, 1334, 1344, 1346]}, "(0, ζ, 0)": {"ζ = 0": [0, 0, 0, 26, 34, 38, 40, 42, 43, 47, 50, 55, 62, 65, 71, 77, 77, "…", 1310, 1313, 1330, 1332, 1341], "ζ = 1/4*": [14, 17, 23, 28, 34, 37, 39, 40, 44, 46, 53, 57, 62, 67, 68, "…", 1307, 1318, 1328, 1335, 1340], "ζ = 1/2": [25, 25, 28, 28, 37, 37, 40, 40, 48, 48, 55, 55, 62, 62, 68, 68, 78, 78, 81, 81, 90, 90, 91, 91, 93, 93, 98, 98, 100, 100, "…", 1264, 1264, 1303, 1303, 1305, 1305, 1324, 1324, 1338, 1338]}, "(0, 0, ζ)": {"ζ = 0": [0, 0, 0, 26, 34, 38, 40, 43, 43, 45, 50, 55, 62, 65, 75, 77, 77, 77, "…", 1310, 1313, 1315, 1330, 1333], "ζ = 1/4*": [10, 13, 24, 30, 32, 40, 41, 44, 44, 47, 50, 56, 59, 62, 70, "…", 1309, 1314, 1315, 1330, 1332], "ζ = 1/2": [19, 19, 27, 27, 42, 42, 44, 44, 48, 48, 54, 54, 56, 56, 67, 67, 75, 75, 83, 83, 87, 87, 91, 91, 94, 94, 99, 99, 101, 101, "…", 1275, 1275, 1299, 1299, 1309, 1309, 1315, 1315, 1331, 1331]}}, "density_of_states": {"bin_width_cm-1": 100, "percent_of_modes": [21, 22, 3, 3, 9, 15, 3, 5, 2, 0, 6, 3, 5, 4]}, "mean_frequency_cm-1": 468, "mean_frequency_by_element_cm-1": {"Sn": 96, "S": 678, "O": 503, "F": 339}, "debye_temperature_of_the_mean_frequency_K": 898, "widest_gap_cm-1": 245, "branch_groups": [{"branches": 60, "range_cm-1": [0, 249], "kinetic_energy_percent": {"O": 48, "Sn": 20, "F": 19, "S": 13}}, {"branches": 16, "range_cm-1": [395, 417], "kinetic_energy_percent": {"O": 69, "F": 29}}, {"branches": 8, "range_cm-1": [537, 547], "kinetic_energy_percent": {"O": 55, "F": 31, "S": 14}}, {"branches": 8, "range_cm-1": [559, 570], "kinetic_energy_percent": {"O": 66, "S": 24}}, {"branches": 4, "range_cm-1": [581, 587], "kinetic_energy_percent": {"O": 72, "S": 20}}, {"branches": 4, "range_cm-1": [601, 612], "kinetic_energy_percent": {"O": 73, "S": 19}}, {"branches": 8, "range_cm-1": [746, 812], "kinetic_energy_percent": {"F": 48, "S": 42}}, {"branches": 8, "range_cm-1": [1057, 1086], "kinetic_energy_percent": {"O": 88, "S": 12}}, {"branches": 16, "range_cm-1": [1160, 1357], "kinetic_energy_percent": {"O": 55, "S": 45}}], "zero_point_energy_meV_per_atom": 87.1, "vibrational_free_energy_meV_per_atom": {"50 K": 86, "100 K": 83, "200 K": 70, "298 K": 49, "600 K": -45, "1000 K": -222}, "vibrational_entropy_J_per_K_mol_atoms": {"50 K": 3.7, "100 K": 8.9, "200 K": 16.8, "298 K": 22.9, "600 K": 36.4, "1000 K": 47.9}, "isochoric_heat_capacity_J_per_K_mol_atoms": {"50 K": 5.6, "100 K": 9.4, "200 K": 13.8, "298 K": 16.8, "600 K": 21.5, "1000 K": 23.5}, "isochoric_specific_heat_at_298_K_J_per_g_K": 0.582, "mean_on_site_force_constant_N_per_m": {"Sn": 97, "S": 1279, "O": 393, "F": 207}, "rms_displacement_along_one_axis_at_298_K_Å": null, "rms_displacement_along_one_axis_at_0_K_Å": null, "rms_displacement_by_axis_at_298_K_Å": null}, "structure": {"cell": {"a": 5.161, "b": 9.409, "c": 13.729, "beta": 111.14}, "sites": [["Sn", "4e", 0.011, 0.1982, 0.1669], ["S", "4e", 0.1571, 0.1855, 0.9302], ["S", "4e", 0.4556, 0.0066, 0.6885], ["O", "4e", -0.026, 0.0654, 0.9005], ["O", "4e", 0.1113, 0.2052, 0.3512], ["O", "4e", 0.2022, 0.2435, 0.033], ["O", "4e", 0.2454, 0.0886, 0.7116], ["O", "4e", 0.3236, 0.584, 0.8259], ["O", "4e", 0.461, 0.1168, 0.2421], ["F", "4e", 0.2925, 0.5617, 0.0795], ["F", "4e", 0.4531, 0.1251, 0.9425]], "relaxed_in": "r²SCAN+rVV10", "starting_structure": "a measured one from the Crystallography Open Database"}, "ground_state": {"method": "r²SCAN+rVV10", "program": "dft", "energy_above_hull_meV_per_atom": 47, "magnetic_order": "none"}, "notes_on_the_results": {"notes": ["No mode is imaginary at the wavevectors that were calculated. Between them the interpolation dips to 13i cm⁻¹ in a few modes, which is probably its own error.", "The zone's boundary is listed only where a wave doubles the cell. The softest mode there has 37% of its kinetic energy on Sn, 32% on O, 20% on S and 11% on F.", "The displacements are unsettled and may be far off, and the sums at 50 to 200 K are less sure than the rest, since they rest on the longest waves, which the interpolation makes too soft.", "A mode at Γ or on the zone's boundary is too soft, beside the calculation's noise, to be sure of its frequency or that it's real.", "The dispersion's lines are in the reciprocal axes of the conventional cell, and run from Γ up to the wave that doubles the primitive cell. A point with * is interpolated, which is least sure for the lowest branches, and can make a real mode imaginary. At ζ = 0 the longitudinal modes have their shift for that direction. Here the interpolation may well make the lowest modes too soft. Only the lowest and the highest modes are listed, and … stands for the rest.", "The remaining notes are on the crystal's structure and ground state.", "Its volume ends 5% smaller than in the measured structure from which it began. The calculation leaves out thermal and zero-point expansion."]}, "run_times": {"this_property": ["r²SCAN+rVV10 single point, 298 runs: from 14 s (44 atoms, 32 k-points) to 58 s (88 atoms, 16 k-points) on 16 vCPUs, summing to 3.1 h.", "r²SCAN DFPT permittivity and Born charges with their ground state (44 atoms, 16 k-points, further k-points of its own for the field's response): 51 s on 16 vCPUs (AMD EPYC).", "phonopy, phonon spectrum and thermal properties from given force constants (44 atoms): 19 s on 4 vCPUs (AMD EPYC).", "phonopy, phonon density of states from given force constants (44 atoms): 5 s on 4 vCPUs (AMD EPYC).", "phonopy, phonon dispersion from given force constants (44 atoms): 3 s on 4 vCPUs (AMD EPYC).", "Together these used 49 vCPU-hours."]}}